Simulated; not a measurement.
{"formula": "KFeF4", "space_group": "Pnma", "property": "refractive index and optical absorption", "method": {"name": "r²SCAN+U by independent particles, moved to HSE06's gap, without excitons, local fields, phonons or spin–orbit coupling", "program": "dft", "known_error": "We have no test on magnets, and in our tests on 54 other crystals with direct gaps over 1.2 eV, it missed the refractive index measured below the gap by 3% on average."}, "notes": ["In a magnet one shift for all transitions is crude, and those within an ion's own shell, which colour many such crystals, are missing.", "The onsets share the error of HSE06's gap. In our tests on 44 magnetic insulators of 3d metals, HSE06 missed the measured gap, mostly an edge of absorption, by 0.7 eV on average, and was usually too wide.", "Coordinates of k are in the reciprocal axes of the conventional cell.", "The remaining notes are on the crystal's structure and ground state.", "A measured crystal that otherwise matches it is reported with a distortion to a lower symmetry, which the calculated one lacks.", "In our tests on five chlorides and bromides, the gap in r²SCAN with a U was up to 1.5 eV too narrow. We have tested no fluoride, whose gap may be several eV too narrow.", "r²SCAN+U can choose the wrong magnetic order, or give one to a crystal that really has none."], "structure": {"cell": {"a": 12.212, "b": 7.606, "c": 7.793}, "sites": [["K", "4c", 0.0138, 0.25, 0.1241], ["K", "4c", 0.0276, 0.25, 0.6253], ["Fe", "8d", 0.248, 0.5008, 0.3745], ["F", "4c", 0.2828, 0.25, 0.3379], ["F", "4c", 0.2887, 0.25, 0.9113], ["F", "8d", 0.0967, 0.0468, 0.3656], ["F", "8d", 0.1011, 0.0496, 0.8841], ["F", "8d", 0.2463, 0.0408, 0.6245]], "relaxed_in": "r²SCAN+U (U = 2.5 eV on Fe)", "starting_structure": "a measured one from the Crystallography Open Database"}, "values": {"refractive_index_at_long_wavelengths": 1.49, "electronic_permittivity": 2.21, "refractive_index_at_589_nm": 1.5, "refractive_index_at_589_nm_by_polarisation": {"along a": 1.52, "along b": 1.49, "along c": 1.5}, "birefringence_at_long_wavelengths": 0.029, "birefringence_at_589_nm": 0.031, "abbe_number": 41, "onset_of_direct_absorption_at_1_per_μm_eV": 4.97, "onset_above_band_gap_eV": 0.03, "onset_of_direct_absorption_at_10_per_μm_eV": 5.81, "direct_absorption_at_589_nm_per_μm": 0, "efficiency_of_an_ideal_solar_cell_0.5_μm_thick_by_direct_absorption_percent": 0.0}, "ground_state": {"method": "r²SCAN+U", "program": "dft", "energy_above_hull_meV_per_atom": 0, "magnetic_order": "antiferromagnetic"}, "notes_on_the_results": {"notes": ["Every transition is moved up by 1.31 eV, which makes the least direct gap 4.93 eV, as in HSE06. That is also its band gap.", "The transition across r²SCAN+U's least direct gap, at the zone-boundary point k = (0, 0.5, 0.5), is weak: its Kane energy 2|p|²/m is 0.03 eV, as a mean over polarisations (0.00 along a, 0.04 along b and 0.05 along c). Several states lie at each end, and the Kane energy is summed over those at one end. The first transition at that point whose mean Kane energy is 1 eV or more lies 0.98 eV higher.", "Some polarisation reaches 1 per μm at 4.95 eV, and at 5.12 eV all of them do, a spread of 0.18 eV. By axis, it is first reached at 5.12 eV along a, 4.96 eV along b and 4.95 eV along c.", "Up to 12 eV, the mean ε₂, smoothed by 0.1 eV, has 5 peaks, of which the lowest in energy and the most prominent are 2.3 at 6.5 eV, 1.5 at 8.0 eV, 0.77 at 9.0 eV and 0.85 at 10.3 eV.", "The remaining notes are on the crystal's structure and ground state.", "The crystal's relaxation began in space group Pmn2_1 with 48 atoms in the primitive cell, and ended within 0.03 Å of the higher symmetry of space group Pnma."]}, "run_times": {"this_property": ["HSE06 single point with band energies (48 atoms, 8 k-points, bands at 4 k-points, spin-polarised): 2.1 min on 32 vCPUs (Intel Xeon).", "r²SCAN+U single point with independent-particle optics (48 atoms, 75 k-points, 403 bands, k·p interpolation between the k-points, spin-polarised): 8.6 min on 16 vCPUs (Intel Xeon).", "r²SCAN+U single point with independent-particle optics (48 atoms, 75 k-points, 1 k-point for the optics, 125 empty bands, spin-polarised): 11 min on 16 vCPUs (Intel Xeon).", "Together these used 6.3 vCPU-hours."]}}